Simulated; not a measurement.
{"formula": "IrSb2", "space_group": "Pnnm", "property": "relaxed structure and formation energy", "method": {"name": "r²SCAN", "program": "our DFT code", "known_error": "On compounds other than oxides and halides in our tests, it missed measured formation enthalpies by 0.06 eV per atom and volumes by 1.6% on average. Its competing phases and elements may have used any of our builds. Put on one zero, their energies agreed within 0.13 meV per atom in nine of ten, but about one magnetic run in fifty ended in another state."}, "notes": ["A learned potential took the relaxation's first steps, and DFT finished it. No distortion of lower symmetry was looked for, except any that an order of spins or orbitals brings, so the crystal may be unstable against one.", "The values with spin–orbit coupling rest on a further run, with no atom moved. All the others leave it out. In our tests on six compounds, our DFT code and VASP differed by 0.01 eV per atom on average in the coupling's effect on the formation energy.", "The hull is built from a list of measured and predicted phases of these elements, in the same method. Most of those were relaxed by a learned potential and then loosely by DFT, which in a few left the potential's cell as it was.", "In our tests the cohesive energies of 22 transition metals missed by 0.4 eV per atom on average, and a compound carries its elements' errors in proportion.", "The states at the Fermi level are averaged over about 0.1 eV.", "The formation energy is relative to fcc Ir and rhombohedral Sb."], "values": {"formation_energy_eV_per_atom": -0.391, "energy_above_hull_meV_per_atom": 43, "cohesive_energy_eV_per_atom": 4.46, "band_gap_eV": 0.0, "states_at_fermi_level_per_eV_per_atom": 0.31, "unenhanced_sommerfeld_coefficient_mJ_per_K2_per_mol_of_atoms": 0.73, "density_g_per_cm3": 10.64, "volume_Å3_per_atom": 22.68, "magnetic_order": "none", "formation_energy_with_spin_orbit_eV_per_atom": -0.38, "band_gap_with_spin_orbit_eV": 0.0, "states_at_fermi_level_with_spin_orbit_per_eV_per_atom": 0.3, "dimensions_of_bonding": 3, "is_polar": false, "nearest_neighbours_Å": {"Ir–Sb": 2.64}, "neighbours": {"Ir": "6 Sb (2 at 2.64 and 4 at 2.66 Å) [octahedron]", "Sb": "3 Ir (1 at 2.64 and 2 at 2.66 Å) and 1 Sb at 2.86 Å"}, "shortest_distances_of_other_pairs_Å": {"Ir–Ir": 3.7}, "lowest_mixture_of_other_formulas": [{"formula": "IrSb3", "space_group": "Im-3", "share_of_atoms": 0.889, "formation_energy_eV_per_atom": -0.403, "structure_is_from": "the Materials Project"}, {"formula": "Ir", "share_of_atoms": 0.111}], "energy_above_that_mixture_meV_per_atom": -33}, "measured": ["Measured on IrSb2 (P21/c): band gap 0.98 eV (polycrystal, from high-temperature transport measurements).", "Measured on IrSb2 (P21/c): density 10.98 g/cm³ (300 K).", "Measured on IrSb2 (arsenopyrite, P21/c): density 11.17 g/cm³ (298 K)."], "structure": {"cell": {"a": 5.587, "b": 6.587, "c": 3.697}, "sites": [["Ir", "2a", 0, 0, 0], ["Sb", "4g", 0.1988, 0.3633, 0]], "relaxed_in": "r²SCAN", "before_relaxation": {"source": "a calculated one from the Alexandria database", "space_group": "Pnnm", "cell": {"a": 5.6, "b": 6.638, "c": 3.737}, "sites": [["Ir", "2a", 0, 0, 0], ["Sb", "4g", 0.2, 0.3624, 0]]}}, "notes_on_the_results": {"notes": ["The crystal lies 43 meV per atom above another structure of this formula, one from the Materials Project in space group P2_1/c. That structure has a formation energy of −0.434 eV per atom and 22.4 Å³ per atom, and is listed with 12 atoms in its primitive cell. On its own mesh of k-points, that structure's gap is 0.6 eV in r²SCAN (a full calculation, which looks between those k-points, may find it up to 1 eV narrower, or closed). The Materials Project or the COD lists a sample in that space group.", "The relaxed crystal is itself among the listed phases, one built by analogy with a form of CoSb₂.", "No lower state came from starting with parallel spins."]}, "run_times": {"relaxation_and_ground_state": ["The learned potential PET-MAD, first guess at the structure, which DFT may not use (6 atoms): 10 s on 4 vCPUs (Intel Xeon).", "Our DFT code, r²SCAN single point, 5 runs (6 atoms): from 9 s (224 k-points, light settings) to 23 s (72 k-points, spin-polarised) on 4 vCPUs (Intel Xeon), summing to 81 s.", "Our DFT code, r²SCAN relaxation (6 atoms, 280 k-points, 7 steps): 25 s on 4 vCPUs (Intel Xeon).", "Our DFT code, r²SCAN single point with band energies (6 atoms, 320 k-points, bands at 282 k-points): 9 s on 16 vCPUs (Intel Xeon).", "Our DFT code, r²SCAN single point with density of states (6 atoms, 192 k-points, 1,536-point k-mesh for the density of states): 16 s on 4 vCPUs (Intel Xeon).", "Our DFT code, r²SCAN+SOC single point with density of states (6 atoms, 192 k-points, 1,536-point k-mesh for the density of states): 38 s on 16 vCPUs (Intel Xeon).", "Together these used 21 vCPU-minutes."]}}